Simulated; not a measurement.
{"series": "A molecule breaks one of a surface atom's bonds (the etchant: Cl₂; the proton's relay: none; the atom's end groups: F₃; the atom's bonds to the solid: 1; the earlier steps: 2 × F₂; the kind of bond: one to the solid)", "what_changes": "the surface and its site", "about": "These values are gathered from the members' own records, and the series may have further members that aren't given here. A pair of members is compared in the methods that have both. The methods disagree on it if two put it in opposite orders, each by more than any stated margin, and it's otherwise too close to tell if one is within that margin. Signs are counted likewise. A percentage is null where the mean size is within the margin. Agreement between methods doesn't show that they're right.", "quantities": [{"quantity": "the reaction energy, in eV", "methods_and_checks": ["Plane-wave PAW DFT on slabs in VASP 6.6.1, with no zero-point terms. A learned potential proposed the structures, r²SCAN+rVV10 converged them, and any other method is a single point on those. Where 17 saddles from the same search were set against experiments, mostly for small molecules on silicon and metals, r²SCAN+rVV10's energy from the gas was off by 0.38 eV on average (70% of their mean size), and too low in 16. Against seven measured activation energies of eliminations from silanes, halodisilanes and germanes in the gas, r²SCAN+rVV10 with zero-point terms was off by 0.18 eV on average (8%), and missed our mark on the changes between like reactions (0.28 eV off, or about 100% of their mean size). On those molecules ωB97M-V (7%) and CCSD(T) (5%) met our marks. The highest step of one atom's removal didn't predict the measured activation energies of eight whole etches of Si and SiO₂, and missed our mark. Three of those, all by halogens or their atoms, had a stage for which no path to a stable product was found, and the other five were off by 0.8 eV on average (about 80%). These checks, and any counts of repeated searches, are from calculations in our DFT code, another code. The quickest 26 of 28 steps that were searched afresh in both codes had the same sort of outcome, though in one a search found only a part of the path. Their r²SCAN+rVV10 barriers and other energies differed by a mean 0.018 eV (under 2%), and by at most 0.05 eV but for two reaction energies (0.13 and 0.28 eV), whose searches probably found different products. The other 2 weren't compared. RPBE has no dispersion term, so can put a state that dispersion binds, as it does a large adsorbed molecule, far too high. The methods' agreement is therefore also counted without it."], "members": [{"member": "Ge(100)-(2×1), with one F on each dimer atom; site 1; (*Ge)GeF₃; bond to *Ge (a back bond)", "note": "Its own record lists a doubt. A search for the etchant's first reaction there has a record of its own. Earlier steps left its group in a pit, and the value includes the relief of any strain there.", "r²SCAN+rVV10": -1.92, "HSE06-D3(BJ)": -1.98, "rev-vdW-DF2": -1.89, "RPBE": -2.47}, {"member": "Si(100)-(2×1), with one F on each dimer atom; site 1; (*Si)SiF₃; bond to *Si (a back bond)", "note": "Its own record lists a doubt. A search for the etchant's first reaction there has a record of its own. Earlier steps left its group in a pit, and the value includes the relief of any strain there.", "r²SCAN+rVV10": -3.16, "HSE06-D3(BJ)": -3.08, "rev-vdW-DF2": -2.97, "RPBE": -3.37}, {"member": "Si(110), with one F on each top Si atom; site 1; (*Si)SiF₃; bond to *Si (a back bond)", "note": "Its own record lists a doubt. Earlier steps left its group in a pit, and the value includes the relief of any strain there.", "r²SCAN+rVV10": -4.29, "HSE06-D3(BJ)": -4.28, "rev-vdW-DF2": -4.1, "RPBE": -4.79}, {"member": "Si(111), with one F on each top Si atom; site 1; (*Si)SiF₃; bond to *Si (a back bond)", "note": "Its own record lists a doubt. A search for the etchant's first reaction there has a record of its own. In the surface before the step F74 lies 2.4 Å under Si46, where it may not get directly from the gas. Earlier steps left its group in a pit, and the value includes the relief of any strain there.", "r²SCAN+rVV10": -3.43, "HSE06-D3(BJ)": -3.37, "rev-vdW-DF2": -3.22, "RPBE": -3.47}], "agreement": {"margin": 0.03, "all methods but RPBE": {"on_each_member's_sign": {"agree": 4, "disagree": 0}, "on_each_pair's_order": {"agree": 6, "disagree": 0}}, "all methods": {"on_each_member's_sign": {"agree": 4, "disagree": 0}, "on_each_pair's_order": {"agree": 6, "disagree": 0}}, "HSE06-D3(BJ) against r²SCAN+rVV10": {"on_each_member's_sign": {"agree": 4, "disagree": 0}, "on_each_pair's_order": {"agree": 6, "disagree": 0}, "mean_difference": 0.0225, "mean_absolute_difference_as_percent_of_the_mean_size": 1.6, "mean_absolute_difference_in_changes_between_members_as_percent_of_their_mean_size": 6.4}, "rev-vdW-DF2 against r²SCAN+rVV10": {"on_each_member's_sign": {"agree": 4, "disagree": 0}, "on_each_pair's_order": {"agree": 6, "disagree": 0}, "mean_difference": 0.155, "mean_absolute_difference_as_percent_of_the_mean_size": 4.8, "mean_absolute_difference_in_changes_between_members_as_percent_of_their_mean_size": 7.3}, "RPBE against r²SCAN+rVV10": {"on_each_member's_sign": {"agree": 4, "disagree": 0}, "on_each_pair's_order": {"agree": 6, "disagree": 0}, "mean_difference": -0.325, "mean_absolute_difference_as_percent_of_the_mean_size": 10.2, "mean_absolute_difference_in_changes_between_members_as_percent_of_their_mean_size": 24.7}}}]}